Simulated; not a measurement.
{"step": "COH* → CO* + H*", "face": "Ru(10-11)", "about": "Part of a network of reactions for the thermal atomic layer deposition of Ru on itself. The slab was cut from the crystal at rev-vdW-DF2's lattice (a = 2.711, c = 4.276 Å), and is 6.5 Å thick, with its lowest 50% of atoms held. In rev-vdW-DF2 its surface energy is 10% above that of the lowest face that was tried, (0001). In rev-vdW-DF2's tests of this slab with Cl, CO and an adatom, a finer k-mesh than the energies' moved an energy of adsorption by up to 0.02 eV (1.0%), a wider cell (where the site was the same) by 0.008 eV (0.4%), and more held layers by 0.09 eV (4.8%), where the percentages are of those energies' mean size.", "method": "Plane-wave PAW DFT in our DFT code. rev-vdW-DF2 made the structures and vibrations, from starts that learned potentials proposed, and r²SCAN+rVV10, optB88-vdW and RPBE are single points on those structures. optB88-vdW is close kin to rev-vdW-DF2, so their agreement shows little, and RPBE has no dispersion, so it binds large fragments too weakly. A star marks what is adsorbed. Each fragment is alone in its cell on a clean face, where a film that grows is crowded and rough. Energies are electronic, with no zero-point energy unless they say so. The slab is Ru56, with its lowest 28 atoms held, in a cell of 0.93 nm² by 22.5 Å, with a dipole correction. Its k-mesh is 2×2 shifted for structures and 3×3 for energies, which are extrapolated from a Gaussian smearing of 0.2 eV. Each energy had a search for lower electronic states. rev-vdW-DF2's also tested for a magnet, and the other methods have spin only where it found one. Wavenumbers are with the slab held still, so by the reduced mass the stretch of a bond to one of its atoms is too low, by up to about half where that atom is much the lighter. Reactants and products are each at their lowest found, and apart, from runs that aren't among those timed here. Atoms count as bonded within 1.22 times the sum of their covalent radii plus 0.1 Å, and hollows of different stacking aren't told apart.", "search": "The learned potential PET-MAD began 18 scans and 40 guesses with the bonds half made, and refined the lowest, which it also tried at 24 other places. Another learned potential climbed from 32 copies of the lowest tops. DFT tried 3 of the lowest paths, and a lower one may exist. Moves between sites and conformers are taken to be faster than the step. One calculator jumped between all these structures, which is the likely cause of any warning on its trajectory's energy.", "known_errors": ["Against 15 barriers of small molecules on Ru, Rh, Ir and NiAl, derived from measurements (three are those of functionals that match molecular beams, one of them RPBE), the mean absolute error was 0.41 eV (46% of the mean size) in rev-vdW-DF2, 0.50 (55%) in r²SCAN+rVV10, 0.35 (39%) in optB88-vdW and 0.16 (18%) in RPBE. On average rev-vdW-DF2 put the 7 from the gas 0.56 eV (77%) too low, the 5 splittings on the surface 0.29 eV (31%) too low and the 3 recombinations 0.28 eV (22%) too high. In rev-vdW-DF2, 29 differences between them of over 0.2 eV (0.87 on average) were 58% off, and 86% had the right sign. So rev-vdW-DF2 missed our pass mark (0.2 eV and 25%, with differences under 50% off and 85% right in sign). RPBE met it. Trends between faces are barely tested. No measured case had a halogen, a precursor or a large ligand, or was on Mo or a silicide.", "A random 162 steps were searched again on PET-MAD alone, about three times as hard and from another seed. In rev-vdW-DF2 its top was over 0.1 eV lower (about 14% of a typical barrier) in 24, and that much higher in 11. Only 10 of the lower ones were converged saddles that lead to the products, and those were at most 0.5 eV lower.", "As a test of the program alone, VASP made r²SCAN+rVV10 single points on the same structures for 1099 steps of smaller fragments without spin. Its barriers differed from our DFT code's by a mean 0.004 eV (0.6% of their mean size), and by at most 0.03."], "outcome": "The top is a saddle that was converged on DFT's forces, with a negative curvature along its mode. DFT relaxations from its two sides gave the structures before and after it. Those could stop at 0.05 eV/Å, so either may be a shelf and no true minimum.", "top_above_the_reactants_eV": {"rev-vdW-DF2": 0.97, "r²SCAN+rVV10": 1.03, "optB88-vdW": 1.02, "RPBE": 1.04, "range": "0.07 eV, 7% of their mean size (0.06 eV without RPBE)"}, "reaction_energy_eV": {"rev-vdW-DF2": -0.59, "r²SCAN+rVV10": -0.64, "optB88-vdW": -0.6, "RPBE": -0.6, "range": "0.05 eV, 8% of their mean size (0.05 eV without RPBE)", "signs": "agree"}, "rates": {"about": "By transition-state theory, at kT/h over the highest in free energy of the top and the two sides, with no tunnelling, diffusion or count of equivalent paths. Where two fragments meet, a constant is per site, and is to be multiplied by both coverages. The adsorbate's atoms vibrate harmonically on a rigid slab, with imaginary modes and those under 50 cm⁻¹ raised to that, which understates the entropy of what is loosely bound.", "°C": [200, 300, 400], "forward": {"rev-vdW-DF2_zero_point_change_to_the_top_eV": -0.21, "rev-vdW-DF2_prefactor_over_the_top_at_300_°C_per_s": "8.3e+12", "log10_rate_constant_per_s": {"rev-vdW-DF2": [4.7, 6.2, 7.3], "r²SCAN+rVV10": [4.1, 5.7, 6.8], "optB88-vdW": [4.2, 5.8, 6.9], "RPBE": [3.9, 5.6, 6.7], "range": [0.8, 0.6, 0.6], "range_without_RPBE": [0.6, 0.5, 0.5]}}, "backward": {"rev-vdW-DF2_zero_point_change_to_the_top_eV": -0.08, "rev-vdW-DF2_prefactor_over_the_top_at_300_°C_per_s": "9.7e+12", "log10_rate_constant_per_s": {"rev-vdW-DF2": [-2.8, 0.0, 2.0], "r²SCAN+rVV10": [-4.0, -0.9, 1.2], "optB88-vdW": [-3.4, -0.5, 1.6], "RPBE": [-3.7, -0.7, 1.4], "range": [1.2, 0.9, 0.8], "range_without_RPBE": [1.2, 0.9, 0.8]}}}, "in_rev-vdW-DF2": {"apart": {"COH*": "C to 4 Ru", "CO*": "C to 4 Ru", "H*": "H to 3 Ru"}, "along_the_path": {"before": {"eV_against_the_top_on_the_structures_mesh": -0.98, "parting_O2–H3_Å": 0.98, "bonded": "C to 4 Ru"}, "top": {"eV_against_the_top_on_the_structures_mesh": 0.0, "parting_O2–H3_Å": 1.34, "bonded": "C to 4 Ru"}, "after": {"eV_against_the_top_on_the_structures_mesh": -1.42, "parting_O2–H3_Å": 4.5, "bonded": "C to 3 Ru; H to 3 Ru"}}, "at_the_top": {"bonds_to_the_slab_Å": {"C1–Ru(s)": [2.13, 2.13, 2.17, 2.17]}, "own_bonds_Å": {"C1–O2": 1.31}, "bader_charge_e": -0.62, "bader_charges_e": {"C1": 0.16, "O2": -0.98, "H3": 0.2}, "work_function_eV": {"clean": 5.2, "with_it": 5.4}, "d_band_centre_of_the_bonded_atoms_when_clean_eV": -1.38, "largest_move_of_a_slab_atom_Å": 0.05, "wavenumbers_cm-1": "1621i 103 223 273 311 396 418 1055 1243", "structure_Å": "C1 0.00 0.00 0.86; O2 0.67 0.01 1.98; H3 1.89 0.02 1.45; Ru(s) 1.26 1.37 -0.26; Ru(s) 1.26 -1.36 -0.26; Ru(s) -1.42 1.36 0.04; Ru(s) -1.42 -1.36 0.05"}}, "run_times": ["a search for a fragment's poses with the learned potential PET-MAD (59 atoms): 142 s on 16 vCPUs (Intel Xeon).", "a search for a step's saddles with the learned potential PET-MAD (59 atoms): 1,195 s on 16 vCPUs (Intel Xeon).", "rev-vdW-DF2 search for a saddle and its ends in our DFT code, with the learned potential PET-MAD choosing the steps (59 atoms): 639 s on 16 vCPUs (AMD EPYC).", "rev-vdW-DF2 relaxation of a slab in our DFT code (56 atoms): 27 s on 16 vCPUs (AMD EPYC).", "rev-vdW-DF2 single point on a slab in our DFT code, with a search for lower electronic states, 3 runs (56 to 59 atoms): 19 to 280 s each on 16 vCPUs (AMD EPYC).", "r²SCAN+rVV10 single point on a slab in our DFT code, with a search for lower electronic states, 2 runs (56 to 59 atoms): 134 to 216 s each on 16 vCPUs (AMD EPYC, Intel Xeon).", "optB88-vdW single point on a slab in our DFT code, with a search for lower electronic states, 2 runs (56 to 59 atoms): 45 to 79 s each on 16 vCPUs (AMD EPYC, Intel Xeon).", "RPBE single point on a slab in our DFT code, with a search for lower electronic states, 2 runs (56 to 59 atoms): 45 to 65 s each on 16 vCPUs (Intel Xeon).", "searches for saddles and their ends with a learned potential, and not DFT (59 atoms): 12 s on one shared H100.", "rev-vdW-DF2 force constants of an adsorbate by finite differences in our DFT code (59 atoms): 608 s on 16 vCPUs (Intel Xeon)."]}